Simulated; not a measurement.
{"formula": "LaN", "space_group": "Fm-3m", "property": "relaxed structure and ground state", "method": {"name": "r²SCAN+rVV10", "program": "dft", "in_general": "The crystal is relaxed with density functional theory in a plane-wave PAW code, using r²SCAN+rVV10, with spin. That is r²SCAN, a meta-GGA functional, with the nonlocal rVV10 term for dispersion forces. DFT starts from a learned potential's guess (PET-MAD or PET-OMat) where that lies near the starting structure, and from the starting structure too where the guess goes far. A few collinear magnetic orders are tried wherever a moment survives, and the relaxation keeps the starting symmetry unless such an order lowers it. All this is at 0 K, for perfectly ordered crystals, without zero-point energy, spin–orbit coupling or a Hubbard U."}, "structure": {"cell": {"a": 5.29}, "sites": [["La", "4a", 0, 0, 0], ["N", "4b", 0.5, 0.5, 0.5]], "relaxed_in": "r²SCAN+rVV10", "starting_structure": "a measured one from the Crystallography Open Database", "before_relaxation": {"space_group": "Fm-3m", "cell": {"a": 5.29}, "sites": [["La", "4a", 0, 0, 0], ["N", "4b", 0.5, 0.5, 0.5]]}}, "values": {"volume_Å3_per_atom": 18.5, "density_g_per_cm3": 6.86, "formation_energy_eV_per_atom": -1.583, "cohesive_energy_eV_per_atom": 6.1, "band_gap_eV": 0.12, "least_direct_gap_eV": 0.12, "magnetic_order": "none"}, "measured": ["Measured at an unlisted temperature: a = 5.290 Å (Monatshefte für Chemie 111, 1185, 1980; COD 1537959). The relaxed volume is the same."], "notes_on_the_results": {"notes": ["Relaxed LaN: space group Fm-3m, 2 atoms in the primitive cell, 18.50 Å³ per atom, 6.86 g/cm³", "Neighbours: La has 6 N at 2.64 Å and 12 La at 3.74 Å [LaN₆ octahedron]. N has 6 La at 2.64 Å.", "Formation energy: −1.583 eV per atom, from double hcp La (space group P6_3/mmc) and N₂ molecules.", "Cohesive energy: 6.10 eV per atom, from free atoms. The elements' own are La 4.23, N 4.80. The calculated values leave out spin–orbit coupling.", "Magnetism: no moments survive from a start with parallel spins.", "Band gap (r²SCAN+rVV10): 0.12 eV, direct, at X."]}, "run_times": {"this_calculation": ["r²SCAN+rVV10 single point, 5 runs (2 atoms): from 3 s (6×6×6 k-mesh, spin-polarised) to 3 s (7×7×7 k-mesh, light settings) on 4 vCPUs (AMD EPYC), summing to 15 s.", "r²SCAN+rVV10 relaxation (2 atoms, 14×14×14 k-mesh, 5 steps): 4 s on 4 vCPUs (AMD EPYC).", "r²SCAN+rVV10 single point with band energies, 2 runs (2 atoms, 9×9×9 k-mesh): 3 s (bands at 108 k-points) and 3 s (bands at 3 k-points) on 4 vCPUs (AMD EPYC).", "Together these used 1.7 vCPU-minutes."]}}